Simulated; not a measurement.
{"formula": "Sc6PdC4", "space_group": "Cmcm", "property": "optical response and colour of a metal", "method": {"name": "r²SCAN", "program": "dft", "known_error": "In our tests on 21 metals, its reflectance near 633 nm missed the measured one by 4 percentage points in the median, but by 19 to 28 in copper, TiN and AuAl₂, and in an earlier test by 38 in VN."}, "notes": ["The spectrum is that of independent particles, without local fields or spin–orbit coupling. The free electrons' damping isn't calculated, but taken as 0.1 eV. The transitions between bands are smeared by 0.1 eV, and their lifetimes, which would smooth peaks and dips, are left out.", "A reflectance is a flat surface's at normal incidence, and the colour is that of its mirror reflection in daylight. They and ε are means over polarisations. The film is free-standing and has that mean ε, and the sunlight is AM1.5G. The sphere is far smaller than the wavelength, and a value for a range is a mean over photon energy.", "The lowest plasmon is taken as the first energy at which ε₁ rises through zero with an ε₂ under 2, or under 5 if that zero is sharp. The strongest peak of energy loss can lie far higher. Over 8 eV ε₁ often grazes zero, so the plasmon can be many eV wide, and another zero could have counted. Its energy hasn't been tested against measurement."], "caution": "Some of these results are doubtful; see the notes after them.", "structure": {"cell": {"a": 3.392, "b": 11.183, "c": 17.434}, "sites": [["Sc", "4a", 0, 0, 0], ["Sc", "4c", 0, 0.175, 0.25], ["Sc", "8f", 0, 0.2711, 0.5765], ["Sc", "8f", 0, 0.4681, 0.1461], ["Pd", "4c", 0, 0.8647, 0.25], ["C", "8f", 0, 0.0952, 0.1341], ["C", "8f", 0, 0.3635, 0.0409]], "relaxed_in": "r²SCAN", "starting_structure": "a calculated one from the Alexandria database"}, "values": {"unscreened_plasma_energy_of_free_electrons_eV": 2.26, "least_unscreened_plasma_energy_over_polarisations_eV": 0.15, "polarisation_of_plasmon_and_onset": "along a", "lowest_plasmon_eV": 12.16, "interband_onset_eV": null, "reflectance_percent": {"450 nm": 42, "550 nm": 49, "633 nm": 48, "650 nm": 47}, "permittivity_at_633_nm": {"ε1": 6.4, "ε2": 18}, "interband_ε2": {"0.5 eV": 6.4, "0.75 eV": 16, "1 eV": 19, "1.25 eV": 18, "1.5 eV": 16, "2 eV": 18, "3 eV": 9.7, "5 eV": 7.6}, "colour_CIELAB": {"L*": 74, "a*": -1, "b*": 7, "C*": 7}, "sunlight_absorbed_by_an_opaque_piece_percent": 53, "daylight_through_a_10_nm_film_percent": 28, "width_of_hyperbolic_range_eV": 0.32, "absorption_of_a_small_sphere_in_water_um2_per_um3": {"400 to 700 nm": 17, "700 to 1350 nm": 5.1}, "mean_interband_ε2_from_800_to_2500_nm": 16}, "ground_state": {"method": "r²SCAN", "program": "dft", "energy_above_hull_meV_per_atom": 61, "magnetic_order": "none"}, "notes_on_the_results": {"notes": ["The free electrons' plasma energy is 2.26 eV (3.9 along a, 0.3 along b and 0.1 along c). The plasmon is given for light polarised along a, where the crystal conducts best. That polarisation's ε₁ first rises through zero at 0.77 eV, but with an ε₂ of 15 that is too damped to count as a plasmon. The lowest zero that is sharp, or has little loss, is the plasmon at 12.16 eV.", "Up to 8 eV, the mean ε₂ of the transitions between bands has local peaks of 20 at 1.1 eV and 9.0 at 4.6 eV. For light polarised along a, the ε₂ of the transitions between bands is already over 1 at 0.3 eV, the lowest energy that is looked at, so no onset is given. A clear window, in which it stays under 1 just above the plasmon, is looked for only where the plasmon lies under 5 eV.", "At 633 nm, depending on the polarisation, it reflects 44% along a, 47% along b and 52% along c, a contrast of 9 points by the unrounded values.", "The absorption of a small sphere of it in water has no strong, clear peak between 0.5 and 5 eV, but rises to 53 μm² per μm³ by 5 eV. The sphere's plasmon needs ε₁ near −3.5 and a small ε₂.", "From 0.3 eV, the lowest energy that is looked at, to 0.62 eV the crystal is hyperbolic: ε₁ is negative for one polarisation and positive for another, and in both larger in size than ε₂. The loss matters least at 0.37 eV, where ε is −79 + 34i along a, 35 + 2.9i along b and 27 + 1.3i along c. Its upper end is set by the negative ε₁, and just beyond it ε is −12 + 12i along a.", "Its free electrons move almost only along one direction. Such a metal often opens a gap by a Peierls distortion, which needs a larger cell or less symmetry than the relaxation allows."]}, "run_times": {"this_property": ["r²SCAN single point with independent-particle optics (22 atoms, 216 k-points, 108-point k-mesh for the optics, 273 bands, k·p interpolation between the k-points): 1.8 min on 16 vCPUs (Intel Xeon)."]}}